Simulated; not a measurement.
{"formula": "Sc6ZnIn", "space_group": "P4/mmm", "property": "relaxed structure and formation energy", "method": {"name": "r²SCAN", "program": "dft", "known_error": "On alloys and other crystals with few anions or none in our tests, it missed measured formation enthalpies by 0.05 eV per atom and volumes by 1.5% on average. Its competing phases and elements may have used any of our builds. Put on one zero, their energies agreed within 0.13 meV per atom in nine of ten, but about one magnetic run in fifty ended in another state."}, "notes": ["A learned potential took the relaxation's first steps, and DFT finished it. No distortion of lower symmetry was looked for, except any that an order of spins or orbitals brings, so the crystal may be unstable against one.", "The hull is built from a list of measured and predicted phases of these elements, in the same method. Most of those were relaxed by a learned potential and then loosely by DFT, which in a few left the potential's cell as it was.", "In our tests the cohesive energies of 22 transition metals missed by 0.4 eV per atom on average, and a compound carries its elements' errors in proportion.", "The states at the Fermi level are averaged over about 0.1 eV.", "A label such as Sc1 counts that element's sites, in the structure's order.", "The formation energy is relative to hcp Sc (ferromagnetic in r²SCAN, unlike the real metal; the moments lower that metal by about 40 meV per Sc atom), hcp Zn and tetragonal In.", "Our list of phases has no other structure of this formula, so none was compared.", "r²SCAN can give a metal moments that are too large, or that the real one lacks, and can choose the wrong order."], "caution": "Some of these results are doubtful; see the notes after them.", "structure": {"cell": {"a": 4.471, "c": 8.875}, "sites": [["Sc", "1a", 0, 0, 0], ["Sc", "1b", 0, 0, 0.5], ["Sc", "4i", 0, 0.5, 0.2419], ["Zn", "1c", 0.5, 0.5, 0], ["In", "1d", 0.5, 0.5, 0.5]], "relaxed_in": "r²SCAN", "before_relaxation": {"source": "a calculated one from the Alexandria database", "space_group": "P4/mmm", "cell": {"a": 4.469, "c": 8.89}, "sites": [["Sc", "1a", 0, 0, 0], ["Sc", "1b", 0, 0, 0.5], ["Sc", "4i", 0, 0.5, 0.2415], ["Zn", "1c", 0.5, 0.5, 0], ["In", "1d", 0.5, 0.5, 0.5]]}}, "values": {"formation_energy_eV_per_atom": -0.232, "energy_above_hull_meV_per_atom": 69, "cohesive_energy_eV_per_atom": 3.74, "band_gap_eV": 0.0, "states_at_fermi_level_per_eV_per_atom": 0.83, "unenhanced_sommerfeld_coefficient_mJ_per_K2_per_mol_of_atoms": 1.96, "density_g_per_cm3": 4.21, "volume_Å3_per_atom": 22.17, "magnetic_order": "ferromagnetic", "kind_of_order_is_decided_in_this_method": false, "net_moment_μB_per_formula_unit": 2.95, "dimensions_of_bonding": 3, "is_polar": false, "nearest_neighbours_Å": {"Sc–Sc": 3.1, "Sc–Zn": 3.1, "Sc–In": 3.16}, "neighbours": {"Sc1": "8 Sc at 3.10 Å and 4 Zn at 3.16 Å [cuboctahedron]", "Sc2": "4 In at 3.16 Å and 8 Sc at 3.20 Å [cuboctahedron]", "Sc3": "8 Sc (2 at 3.10, 4 at 3.16 and 2 at 3.20 Å), 2 Zn at 3.10 Å and 2 In at 3.20 Å [cuboctahedron]", "Zn": "12 Sc (8 at 3.10 and 4 at 3.16 Å) [cuboctahedron]", "In": "12 Sc (4 at 3.16 and 8 at 3.20 Å) [cuboctahedron]"}, "lowest_mixture_of_other_formulas": [{"formula": "Sc3In", "space_group": "P6_3/mmc", "share_of_atoms": 0.5, "formation_energy_eV_per_atom": -0.382, "structure_is_from": "the Materials Project"}, {"formula": "Sc2Zn", "space_group": "Pnma", "share_of_atoms": 0.375, "formation_energy_eV_per_atom": -0.295, "structure_is_from": "OQMD"}, {"formula": "Sc", "share_of_atoms": 0.125}], "energy_above_that_mixture_meV_per_atom": 69}, "notes_on_the_results": {"notes": ["The magnetic order is undecided, since the lowest states are too close to rank with confidence."]}, "run_times": {"relaxation_and_ground_state": ["The learned potential PET-MAD, first guess at the structure, which DFT may not use (8 atoms): 16 s on 4 vCPUs (AMD EPYC).", "r²SCAN single point, 13 runs (8 atoms): from 9 s (294 k-points, light settings) to 39 s (486 k-points, spin-polarised) on 4 vCPUs (AMD EPYC), summing to 4.8 min.", "r²SCAN single point, 7 runs (16 atoms, spin-polarised, light settings): from 16 s (196 k-points) to 47 s (147 k-points) on 16 vCPUs (AMD EPYC), summing to 3.8 min.", "r²SCAN relaxation, 4 runs (8 atoms, spin-polarised): from 12 s (216 k-points, 4 steps) to 42 s (486 k-points, 5 steps) on 16 vCPUs (AMD EPYC), summing to 1.7 min.", "r²SCAN single point with band energies (8 atoms, 486 k-points, bands at 126 k-points, spin-polarised): 18 s on 16 vCPUs (AMD EPYC).", "Together these used 1.9 vCPU-hours."]}}